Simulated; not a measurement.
{"formula": "RbLiHfS3", "space_group": "Cmcm", "property": "spin–orbit splittings at the band edges", "method": {"name": "r²SCAN with spin–orbit coupling", "program": "dft", "known_error": "In our tests on 11 semiconductors with no atom heavier than tellurium, r²SCAN's split-off energies were typically 5% under the measured ones (in Carrier and Wei, arXiv:cond-mat/0403409), while its gaps are usually too narrow, and its spin splittings have had only one test against measurement (Sakano et al., arXiv:1205.3005)."}, "notes": ["The bands, and so the gap, were made self-consistent with spin–orbit coupling, with no atom moved.", "The crystal has an inversion, which with time reversal keeps every level twofold, so no band's spins are split.", "Coordinates of k are in the reciprocal axes of the conventional cell.", "The remaining notes are on the crystal's structure and ground state.", "The gap in r²SCAN is typically 20 to 30% too narrow, by our tests."], "values": {"r²SCAN_gap_without_the_coupling_eV": 1.94, "r²SCAN_gap_with_the_coupling_eV": 1.92, "valence_top_at": "Γ", "conduction_bottom_at": "near k = (0.5, 0, 0)", "valence_spin_splitting_meV": 0, "valence_spin_splitting_coefficient_α_eV_Å": 0, "conduction_spin_splitting_meV": 0, "conduction_spin_splitting_coefficient_α_eV_Å": 0}, "structure": {"cell": {"a": 3.789, "b": 14.504, "c": 9.967}, "sites": [["Rb", "4c", 0, 0.2624, 0.25], ["Li", "4c", 0, 0.5432, 0.25], ["Hf", "4a", 0, 0, 0], ["S", "4c", 0, 0.9517, 0.25], ["S", "8f", 0, 0.3837, 0.5433]], "relaxed_in": "r²SCAN", "starting_structure": "a calculated one, made by putting other elements into a structure from the Materials Project or the Crystallography Open Database and relaxing it with the learned potential PET-OMat"}, "ground_state": {"method": "r²SCAN", "program": "dft", "energy_above_hull_meV_per_atom": 6, "magnetic_order": "none"}, "notes_on_the_results": {"notes": ["Without the coupling, neither edge is a threefold level that lies clear of the other bands, so no split-off energy is given."]}, "run_times": {"this_property": ["r²SCAN+SOC single point with band energies (12 atoms, 48 k-points, with a search for the band edges over many further k-points): 10 s on 16 vCPUs (Intel Xeon)."]}}